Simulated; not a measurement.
{"formula": "CsSrVBr6", "space_group": "P312", "property": "refractive index and optical absorption", "method": {"name": "r²SCAN+U+rVV10 by independent particles, moved to HSE06's gap, without excitons, local fields, phonons or spin–orbit coupling", "program": "dft", "known_error": "We have no test on magnets, and in our tests on 54 other crystals with direct gaps over 1.2 eV, it missed the refractive index measured below the gap by 3% on average."}, "notes": ["In a magnet one shift for all transitions is crude, and those within an ion's own shell, which colour many such crystals, are missing.", "The onsets share the error of HSE06's gap. In our tests on 44 magnetic insulators of 3d metals, HSE06 missed the measured gap, mostly an edge of absorption, by 0.7 eV on average, and was usually too wide.", "The remaining notes are on the crystal's structure and ground state.", "In our tests on five chlorides and bromides, the gap in r²SCAN with a U was up to 1.5 eV too narrow.", "r²SCAN+U+rVV10 can choose the wrong magnetic order, or give one to a crystal that really has none."], "caution": "Some of these results are doubtful; see the notes after them.", "structure": {"cell": {"a": 7.327, "c": 7.702}, "sites": [["Cs", "1a", 0, 0, 0], ["Sr", "1d", "1/3", "2/3", 0.5], ["V", "1f", "2/3", "1/3", 0.5], ["Br", "6l", 0.3859, 0.0473, 0.6956]], "relaxed_in": "r²SCAN+U+rVV10 (U = 1 eV on V)", "starting_structure": "a calculated one from the Alexandria database"}, "values": {"refractive_index_at_long_wavelengths": 1.72, "electronic_permittivity": 2.95, "refractive_index_at_589_nm": 1.76, "refractive_index_at_589_nm_by_polarisation": {"across c": 1.77, "along c": 1.75}, "birefringence_at_long_wavelengths": 0.015, "birefringence_at_589_nm": 0.018, "abbe_number": 19, "onset_of_direct_absorption_at_1_per_μm_eV": 2.93, "onset_above_band_gap_eV": 0.15, "onset_of_direct_absorption_at_10_per_μm_eV": 4.94, "direct_absorption_at_589_nm_per_μm": 0, "efficiency_of_an_ideal_solar_cell_0.5_μm_thick_by_direct_absorption_percent": 3.5}, "ground_state": {"method": "r²SCAN+U+rVV10", "program": "dft", "energy_above_hull_meV_per_atom": 91, "magnetic_order": "ferromagnetic", "kind_of_order_is_decided_in_this_method": false}, "notes_on_the_results": {"notes": ["Every transition is moved up by 1.32 eV, which makes the least direct gap 2.86 eV, as in HSE06. The band gap in HSE06 is 2.79 eV, and without phonons nothing is absorbed between the two.", "The transition across r²SCAN+U+rVV10's least direct gap, at M, is forbidden or nearly so: its Kane energy 2|p|²/m is under 0.01 eV. No transition at that point up to 3.0 eV higher has a mean Kane energy of 1 eV.", "Some polarisation reaches 1 per μm at 2.90 eV, but from 3.09 to 3.32 eV none does, and only at 3.34 eV do they all. By axis, it is first reached at 2.90 eV across c and 3.34 eV along c. In between, the strongest absorption falls back to 0.00 per μm, at 3.23 eV.", "Up to 10 eV, the mean ε₂, smoothed by 0.1 eV, has peaks of 0.58 at 4.0 eV, 2.0 at 5.2 eV, 2.9 at 6.6 eV and 2.6 at 7.6 eV.", "Sunlight (AM1.5G) offers 3.2 mA/cm² above the band gap of 2.79 eV, of which a film 500 nm thick on a mirror, with no reflection at its front, absorbs 1.6 by direct transitions. With only the radiative loss of a perfect absorber with that gap, a film's efficiency would be 3.5%.", "A weaker band lies below the main absorption, and the onset at 1 per μm may be either's.", "The remaining notes are on the crystal's structure and ground state.", "The magnetic order is undecided, since the lowest states are too close to rank with confidence. The spins lie 7.3 Å or more apart and hardly couple, so they would be paramagnetic at all but the lowest temperatures."]}, "run_times": {"this_property": ["HSE06 single point with band energies (9 atoms, 3×3×3 k-mesh, bands at 3 k-points, spin-polarised): 34 s on 16 vCPUs (Intel Xeon).", "r²SCAN+U+rVV10 single point with independent-particle optics (9 atoms, 150 k-points, 108 bands, k·p interpolation between the k-points, spin-polarised): 48 s on 16 vCPUs (Intel Xeon).", "r²SCAN+U+rVV10 single point with independent-particle optics (9 atoms, 150 k-points, 1 k-point for the optics, 30 empty bands, spin-polarised): 31 s on 16 vCPUs (Intel Xeon).", "Together these used 30 vCPU-minutes."]}}